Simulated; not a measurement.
{"property": "core-level binding energies and their shifts (XPS)", "surface": "bare cubic TaN(100), distorted", "species": "HfCp(NMe2)3 ((cyclopentadienyl)tris(dimethylamido)hafnium), adsorbed whole. Its Hf is bonded to 1 N of the surface; 3 of its N are each bonded to 1 Ta of the surface. Within the slab 2 Ta–N bonds opened.", "structure_from": "r²SCAN+rVV10 in our DFT code relaxed it, after a search with a learned potential. It's the lowest structure found in which the adsorbate stays whole, and its reactions, which may lead lower, weren't searched for. In that functional it lies at -3.74 eV from the clean slab and the free adsorbate.", "series": ["Core levels after adsorption of compounds of Hf on bare cubic TaN(100), distorted, changing the ligands", "Core levels after adsorption of HfCp(NMe2)3 on the bare (100) faces of cubic nitrides and carbides, changing the compound"], "slab": "The slab was cut from the bulk crystal, with 3 atomic layers. The lowest is held at the bulk's places. The best arrangements from annealing with the learned potential PET-MAD-S were at most 0.01 eV lower in DFT. Here its cell has 48 Ta, 51 N, Hf, 11 C and 23 H in all, on 1.54 nm², which makes 0.65 of the added species per nm². Real cubic TaN has vacancies. This perfect, thin slab distorts, which lifts one top N in four and lowers the energy by about 0.17 eV for each top Ta. That pattern is this cell's, not a measured one, and an adsorbate can change it. The clean face is metastable, as a rearranged form of a slab of 64 atoms lies about 0.9 eV lower in r²SCAN+rVV10.", "definition": "A binding energy is the energy that takes one electron out of that atom's core shell, with the other electrons relaxed and the nuclei held, as in the main line of an X-ray photoelectron spectrum (XPS). It counts from the Fermi level. For a shift from a gas, the clean face's work function is added. A shift is this line less the other, so that a positive one is a higher binding energy. Its initial-state part is the change in the depth of the shell's Kohn–Sham level without a hole, and its final-state part is the rest, which is negative where the hole is better screened. Satellites, multiplets and vibrations are left out.", "method": "Plane-wave PAW DFT in VASP 6.6.1, in r²SCAN, RPBE and PBEsol, all on that one structure, with a cutoff of 450 eV, real-space projectors, Gaussian smearing of 0.15 eV, a Γ-centred 3×3 mesh, and the Coulomb kernel cut off across the vacuum. The PAW files are Ta_pv, N_GW, Hf_sv_GW, C and H. Each energy is the difference of two self-consistent total energies, with and without the hole (ΔSCF). The hole is spherical and has no spin, and the rest of the core is frozen. The runs have no spin. The electron goes to the Fermi level. Our own classical correction, for a charge and its mirror image with the calculated dipole, takes out the repulsion of the hole's periodic images. Charges are Bader's, from critic2, and count the hole's own. They're only a rough guide to a shift, since a hole makes its atom's basin swell, and the border between two atoms of one element moves easily. So a species' gain of Bader electrons overstates what the hole draws from the slab, most of all where its atom is bonded to the surface. A bond here is a distance within about 0.4 Å of the sum of two covalent radii.", "scale": "The calculation gives only differences, so each functional is made to match one measured line of each element, which no shift depends on: Hf 4f7/2 at 14.2 eV from the Fermi level in hafnium (as given by the X-Ray Data Booklet); N 1s at 405.52 eV in NH3 gas (as given by Jana and Herbert, 2023); C 1s at 290.84 eV in CH4 gas (as given by Wang and Chong, 2025); Ta 4f7/2 at 21.6 eV from the Fermi level in tantalum (as given by the X-Ray Data Booklet).", "known_errors": "Our lab check was on faces of metals, clean and with atoms or small molecules. r²SCAN missed 19 measured shifts of the substrate's own top atoms by 0.07 eV on average, or 20% of their mean size (RPBE by 0.06 eV and PBEsol by 0.06 eV), and by 0.1 at most, and had the right sign in 15 of the 15 of 0.2 eV or more. It missed 34 binding energies by 0.20 eV on average, or 0.05% (RPBE by 0.26 eV and PBEsol by 0.27 eV), and by 0.7 at most. In a change of those from one species or surface to another it missed by 0.29 eV, or 23% of the changes' mean size. That met our own marks. It had no case like this one, with such a species on this sort of substrate, so these values' errors may be larger. A transition metal's own line in a compound is less sure: r²SCAN missed 6 measured shifts of Ti, Cr, Fe and Co between gases by 0.45 eV on average, or 18% (HSE06 by 0.30 eV). The scale of Hf and Ta is set in a metallic crystal, and carries over to other materials less well. On such scales r²SCAN's binding energies of gases were off from measurements by -0.1 to +0.1 eV for Sn, -1.2 to -0.3 eV for Ti, -1.1 to -0.3 eV for Cr, +0.3 to +0.4 eV for Fe and +0.2 to +0.9 eV for Co (at most 0.3%), and no other element was tested. A distance between such a line and another element's has that error too, and shifts between like compounds should be surer. On the molecules by which we chose the PAW files, r²SCAN's shifts differed on average from those of all-electron PySCF, whose whole core relaxes, by 0.04 eV for Hf (2%; 3 molecules; 0.25 eV in the final-state part alone), 0.04 eV for N (1%; 8 molecules; 0.02 eV in the final-state part alone), 0.05 eV for C (1%; 10 molecules; 0.03 eV in the final-state part alone) and 0.19 eV for Ta (6%; 3 molecules; 0.07 eV in the final-state part alone). In tests on Al, Cu or Ru, a line moved by 0.02 eV on average and 0.07 at most with the holes twice as far apart, at the same coverage (6 holes, in PBEsol); by 0.01 eV on average and 0.02 at most with a finer k-mesh (6 holes, in PBEsol); by 0.04 eV on average and 0.14 at most with a cutoff of 600 eV and exact projectors (6 holes, in r²SCAN). At the top of a tall species the holes' distance moved one by 0.11 eV. No thicker slab of a metal was tested. No shift of a surface species from a free molecule was checked against measurements, and such a one also has the error of the face's vacuum level. The lines are for this coverage, and include the field of the species in the other cells. In three PBEsol tests outside metals, a quarter of the coverage moved a line by 0.14 to 0.37 eV, or 14 to 27% of the species' change to the vacuum level. A line also depends on its structure: bonds 0.02 Å shorter moved one molecule's Hf 4f by 0.22 eV.", "substrate": {"about": "Its own lines are of a hole in a supercell of 128 atoms of the bulk crystal, at the slab's calculated lattice. The scales' crystals have lattices of their own, so even a pure metal's line can differ a little from the one that sets its scale.", "doubt": "Ta's levels in the clean slab's middle lie 0.8 eV higher than the bulk's, from the Fermi level in r²SCAN. So the slab is probably too thin, or too distorted, and its lines and shifts may be off by as much.", "binding_energy_eV": {"Ta 4f7/2": {"r²SCAN": 24.02, "RPBE": 23.92, "PBEsol": 23.89}, "N 1s": {"r²SCAN": 398.42, "RPBE": 398.45, "PBEsol": 398.64}}, "clean_face's_work_function_eV": {"r²SCAN": 3.28, "RPBE": 3.18, "PBEsol": 3.49}, "work_function_with_the_species_in_r²SCAN_eV": 2.89}, "lines": [{"line": "Hf 4f7/2", "atom": "Hf1", "which_is": "Hf in HfCp(NMe2)3, bonded to 3 N and 5 C, and to N of the surface", "atoms_like_it_with_itself": 1, "bond_lengths_ang": {"N": [2.23, 2.39, 2.4], "C": [2.58, 2.64, 2.65, 2.7, 2.7], "surface N": [2.06]}, "height_over_the_clean_face's_outermost_heavy_atom_ang": 2.1, "binding_energy_eV": {"r²SCAN": 15.78, "RPBE": 15.63, "PBEsol": 15.51}, "shifts": [{"from": "free HfCp(NMe2)3's Hf bonded to 3 N and 5 C", "eV": {"r²SCAN": -1.39, "RPBE": -1.43, "PBEsol": -1.17}, "initial-state_part_in_r²SCAN_eV": 1.23, "final-state_part_in_r²SCAN_eV": -2.62}], "in_r²SCAN": {"bader_charge_without_and_with_the_hole_e": [2.17, 1.85], "species'_gain_of_bader_electrons_with_the_hole": 1.15, "correction_for_the_hole's_images_already_included_eV": 0.0}}, {"line": "N 1s", "atom": "N2", "which_is": "N in HfCp(NMe2)3, bonded to 2 C and Hf, and to Ta of the surface", "atoms_like_it_with_itself": 3, "bond_lengths_ang": {"C": [1.47, 1.47], "Hf": [2.4], "surface Ta": [2.21]}, "height_over_the_clean_face's_outermost_heavy_atom_ang": 1.8, "binding_energy_eV": {"r²SCAN": 399.02, "RPBE": 398.99, "PBEsol": 399.09}, "shifts": [{"from": "the substrate's own line", "eV": {"r²SCAN": 0.59, "RPBE": 0.54, "PBEsol": 0.45}, "initial-state_part_in_r²SCAN_eV": -0.56, "final-state_part_in_r²SCAN_eV": 1.15}, {"from": "free HfCp(NMe2)3's N bonded to 2 C and Hf (the mean of 3 such atoms, at 402.88 eV in r²SCAN, which lie from 402.71 to 402.98)", "eV": {"r²SCAN": -0.58, "RPBE": -0.66, "PBEsol": -0.5}, "initial-state_part_in_r²SCAN_eV": 1.38, "final-state_part_in_r²SCAN_eV": -1.96}], "in_r²SCAN": {"bader_charge_without_and_with_the_hole_e": [-1.26, -1.2], "species'_gain_of_bader_electrons_with_the_hole": 0.57, "range_of_the_like_atoms'_initial-state_shifts_from_this_one_eV": [-0.04, 0.32], "correction_for_the_hole's_images_already_included_eV": -0.01}}, {"line": "C 1s", "atom": "C3", "which_is": "C in HfCp(NMe2)3, bonded to 3 H and N", "atoms_like_it_with_itself": 6, "bond_lengths_ang": {"H": [1.09, 1.1, 1.1], "N": [1.47]}, "height_over_the_clean_face's_outermost_heavy_atom_ang": 2.2, "binding_energy_eV": {"r²SCAN": 286.19, "RPBE": 286.08, "PBEsol": 285.98}, "shifts": [{"from": "free HfCp(NMe2)3's C bonded to 3 H and N", "eV": {"r²SCAN": -1.29, "RPBE": -1.41, "PBEsol": -1.26}, "initial-state_part_in_r²SCAN_eV": 0.74, "final-state_part_in_r²SCAN_eV": -2.03}], "in_r²SCAN": {"bader_charge_without_and_with_the_hole_e": [0.32, -0.81], "species'_gain_of_bader_electrons_with_the_hole": 0.52, "range_of_the_like_atoms'_initial-state_shifts_from_this_one_eV": [-0.07, 0.36], "correction_for_the_hole's_images_already_included_eV": -0.02}}, {"line": "C 1s", "atom": "C4", "which_is": "C in HfCp(NMe2)3, bonded to H, 2 C and Hf", "atoms_like_it_with_itself": 5, "bond_lengths_ang": {"H": [1.08], "C": [1.4, 1.41], "Hf": [2.7]}, "height_over_the_clean_face's_outermost_heavy_atom_ang": 4.6, "doubt": "With a hole in every cell the work function is under 2 eV, so the species probably draws too many electrons. In one such test, putting the holes twice as far apart cut those by 30%, and the line by 0.11 eV. The hole draws much of an electron from the slab, although it lies over 4 Å above the surface. That state may be weak in a spectrum, whose main line would then lie higher.", "binding_energy_eV": {"r²SCAN": 285.23, "RPBE": 285.13, "PBEsol": 285.18}, "shifts": [{"from": "free HfCp(NMe2)3's C bonded to H, 2 C and Hf", "eV": {"r²SCAN": -1.42, "RPBE": -1.52, "PBEsol": -1.32}, "initial-state_part_in_r²SCAN_eV": 0.28, "final-state_part_in_r²SCAN_eV": -1.7}], "in_r²SCAN": {"bader_charge_without_and_with_the_hole_e": [-0.11, -1.29], "species'_gain_of_bader_electrons_with_the_hole": 0.8, "correction_for_the_hole's_images_already_included_eV": -0.05}}, {"line": "Ta 4f7/2", "atom": "Ta5", "which_is": "surface Ta bonded to 5 N, and to N of the species", "atoms_like_it_with_itself": 2, "bond_lengths_ang": {"N": [2.23, 2.33, 2.34, 2.36, 2.48], "species N": [2.21]}, "height_over_the_clean_face's_outermost_heavy_atom_ang": -0.4, "binding_energy_eV": {"r²SCAN": 23.83, "RPBE": 23.69, "PBEsol": 23.65}, "shifts": [{"from": "the substrate's own line", "eV": {"r²SCAN": -0.19, "RPBE": -0.23, "PBEsol": -0.24}, "initial-state_part_in_r²SCAN_eV": -0.29, "final-state_part_in_r²SCAN_eV": 0.1}], "in_r²SCAN": {"bader_charge_without_and_with_the_hole_e": [1.69, 1.17], "range_of_the_like_atoms'_initial-state_shifts_from_this_one_eV": [0.0, 0.11], "correction_for_the_hole's_images_already_included_eV": 0.0}}, {"line": "N 1s", "atom": "N6", "which_is": "surface N bonded to 3 Ta, and to Hf of the species", "atoms_like_it_with_itself": 1, "bond_lengths_ang": {"Ta": [1.92, 2.36, 2.36], "species Hf": [2.06]}, "height_over_the_clean_face's_outermost_heavy_atom_ang": 0.7, "binding_energy_eV": {"r²SCAN": 396.59, "RPBE": 396.66, "PBEsol": 396.88}, "shifts": [{"from": "the substrate's own line", "eV": {"r²SCAN": -1.83, "RPBE": -1.79, "PBEsol": -1.76}, "initial-state_part_in_r²SCAN_eV": -1.89, "final-state_part_in_r²SCAN_eV": 0.06}], "in_r²SCAN": {"bader_charge_without_and_with_the_hole_e": [-1.51, -1.3], "correction_for_the_hole's_images_already_included_eV": 0.0}}, {"line": "Ta 4f7/2", "atom": "Ta7", "which_is": "surface Ta bonded to 4 N, and to N of the species", "atoms_like_it_with_itself": 1, "bond_lengths_ang": {"N": [2.21, 2.24, 2.26, 2.29], "species N": [2.26]}, "height_over_the_clean_face's_outermost_heavy_atom_ang": -0.5, "binding_energy_eV": {"r²SCAN": 23.39, "RPBE": 23.27, "PBEsol": 23.24}, "shifts": [{"from": "the substrate's own line", "eV": {"r²SCAN": -0.63, "RPBE": -0.64, "PBEsol": -0.65}, "initial-state_part_in_r²SCAN_eV": -0.79, "final-state_part_in_r²SCAN_eV": 0.16}], "in_r²SCAN": {"bader_charge_without_and_with_the_hole_e": [1.49, 0.92], "correction_for_the_hole's_images_already_included_eV": 0.0}}], "agreement_of_the_functionals": {"shifts_whose_sign_they_agree_on": 8, "shifts_whose_sign_they_disagree_on": 0, "their_mean_span": "0.13 eV, or 13% of the shifts' mean size"}, "clean_face's_top_atoms'_binding_energies_in_r²SCAN_eV": ["N bonded to 5 Ta, 0.0 Å deep: 397.65", "Ta bonded to 5 N, 0.7 Å deep: 23.85", "N bonded to 5 Ta, 0.6 Å deep: 397.33"], "structure": {"about": "In Å, with z along the outward normal. The atoms with lines are numbered, and the rest of the species and the slab's nearest atoms follow.", "cell_ang": [[12.409, 0.0, 0.0], [0.0, 12.409, 0.0], [0.0, 0.0, 20.0]], "atoms": ["Hf1 0.00 0.00 0.00", "N2 -1.22 2.03 -0.34", "C3 2.24 -2.57 0.11", "C4 -1.15 -0.22 2.44", "Ta5 1.73 -0.94 -2.52", "N6 1.02 1.04 -1.45", "Ta7 -1.13 -1.15 -2.67", "C -0.11 -1.18 2.43", "C 1.11 -0.49 2.35", "C 0.85 0.89 2.27", "C -0.56 1.05 2.36", "H -2.21 -0.41 2.53", "H -0.22 -2.25 2.52", "H 2.08 -0.95 2.39", "H 1.58 1.69 2.23", "H -1.09 1.98 2.40", "C -1.31 -2.87 -0.02", "N -1.58 -1.50 -0.48", "C -2.97 -1.24 -0.09", "H -1.57 -2.99 1.04", "H -1.94 -3.59 -0.57", "H -0.26 -3.14 -0.15", "H -3.26 -0.21 -0.29", "H -3.65 -1.93 -0.62", "H -3.13 -1.43 0.98", "C 3.22 -0.45 0.10", "N 2.04 -1.19 -0.35", "H 3.14 0.61 -0.13", "H 3.40 -0.57 1.17", "H 4.14 -0.83 -0.40", "H 2.14 -2.66 1.20", "H 1.52 -3.26 -0.35", "H 3.24 -2.92 -0.17", "C -0.47 3.21 0.14", "C -2.60 2.24 0.10", "H -0.85 4.13 -0.34", "H -0.61 3.36 1.21", "H 0.59 3.12 -0.08", "H -2.72 2.07 1.18", "H -3.29 1.56 -0.40", "H -2.94 3.26 -0.12", "Ta 2.00 2.01 -2.80", "Ta -0.95 1.77 -2.52", "N 0.41 -2.74 -2.62", "N -2.73 0.41 -2.68", "N -1.11 -1.26 -4.93", "N -2.77 -2.75 -2.80", "N 3.58 0.46 -2.70", "N 1.99 -0.98 -4.85", "Ta -4.38 -1.09 -2.83", "N 3.48 -2.68 -2.78", "Ta -1.03 -4.37 -2.83", "N 0.45 -8.83 -2.64", "Ta 5.18 -1.01 -2.82", "N -2.68 3.50 -2.74", "Ta -4.33 1.88 -2.84", "Ta -1.01 -7.24 -2.83", "Ta 1.87 -4.32 -2.85", "Ta 0.40 0.46 -4.73", "N -5.84 -2.71 -2.53", "Ta -2.46 0.44 -4.86", "N -2.68 -5.80 -2.59", "Ta 0.57 -2.68 -4.86", "N -5.76 0.41 -2.09", "Ta -2.86 -2.69 -4.92"]}, "run_times": ["the ground state of a slab in VASP, in PBEsol and then RPBE and then r²SCAN (134 atoms): 3,959 s on 16 vCPUs (AMD EPYC).", "a core hole of a slab in VASP, in PBEsol and then RPBE and then r²SCAN, 7 runs (134 atoms): 2,059 to 4,618 s each on 16 vCPUs (AMD EPYC, Intel Xeon)."]}